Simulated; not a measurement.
{"formula": "V6GaSn", "space_group": "Pm-3", "property": "relaxed structure and formation energy", "method": {"name": "r²SCAN", "program": "dft", "known_error": "On magnetic metals in our tests, it missed measured formation enthalpies by 0.08 eV per atom and volumes by 2% on average. Its competing phases and elements may have used any of our builds. Put on one zero, their energies agreed within 0.13 meV per atom in nine of ten, but about one magnetic run in fifty ended in another state."}, "notes": ["A learned potential took the relaxation's first steps, and DFT finished it. No distortion of lower symmetry was looked for, except any that an order of spins or orbitals brings, so the crystal may be unstable against one.", "The values with spin–orbit coupling rest on a further run, with no atom moved and the spins started along c. All the others leave it out.", "The hull is built from a list of measured and predicted phases of these elements, in the same method. Most of those were relaxed by a learned potential and then loosely by DFT, which in a few left the potential's cell as it was.", "In our tests the cohesive energies of 22 transition metals missed by 0.4 eV per atom on average, and a compound carries its elements' errors in proportion.", "The states at the Fermi level are averaged over about 0.1 eV.", "The formation energy is relative to bcc V, α-Ga and grey Sn.", "Our list of phases has no other structure of this formula, so none was compared.", "The relaxed crystal is itself among the listed phases, one from the Materials Project.", "r²SCAN puts grey tin, the reference for Sn, about 0.1 eV per atom too far below white tin, the metal (against the real difference in Mehl et al., arXiv:2010.07168). So a metal's formation energy can be about 0.1 eV too high for each Sn atom, as our fit to measured intermetallics also finds, with a wide scatter. That changes its energy above the hull only where elemental Sn is a competing phase.", "r²SCAN can give a metal moments that are too large, or that the real one lacks, and can choose the wrong order."], "caution": "Some of these results are doubtful; see the notes after them.", "values": {"formation_energy_eV_per_atom": -0.177, "energy_above_hull_meV_per_atom": 35, "cohesive_energy_eV_per_atom": 4.44, "band_gap_eV": 0.0, "states_at_fermi_level_per_eV_per_atom": 0.83, "unenhanced_sommerfeld_coefficient_mJ_per_K2_per_mol_of_atoms": 1.95, "density_g_per_cm3": 6.86, "volume_Å3_per_atom": 14.95, "magnetic_order": "antiferromagnetic", "kind_of_order_is_decided_in_this_method": true, "net_moment_μB_per_formula_unit": 0.0, "formation_energy_with_spin_orbit_eV_per_atom": -0.177, "band_gap_with_spin_orbit_eV": 0.0, "states_at_fermi_level_with_spin_orbit_per_eV_per_atom": 0.83, "dimensions_of_bonding": 3, "is_polar": false, "nearest_neighbours_Å": {"V–V": 2.4, "V–Ga": 2.74, "V–Sn": 2.77}, "neighbours": {"V": "10 V (1 at 2.40, 1 at 2.53 and 8 at 3.02 Å), 2 Ga at 2.74 Å and 2 Sn at 2.77 Å", "Ga": "12 V at 2.74 Å [distorted icosahedron]", "Sn": "12 V at 2.77 Å [icosahedron]"}, "lowest_mixture_of_other_formulas": [{"formula": "V3Ga", "space_group": "Fm-3m", "share_of_atoms": 0.5, "formation_energy_eV_per_atom": -0.278, "structure_is_from": "our own calculations"}, {"formula": "V3Sn", "space_group": "Pm-3n", "share_of_atoms": 0.5, "formation_energy_eV_per_atom": -0.147, "structure_is_from": "the Materials Project"}], "energy_above_that_mixture_meV_per_atom": 35}, "structure": {"cell": {"a": 4.927}, "sites": [["V", "6f", 0.2433, 0, 0.5], ["Ga", "1a", 0, 0, 0], ["Sn", "1b", 0.5, 0.5, 0.5]], "relaxed_in": "r²SCAN", "before_relaxation": {"source": "a calculated one from the Materials Project", "space_group": "Pm-3", "cell": {"a": 4.883}, "sites": [["V", "6f", 0.2412, 0, 0.5], ["Ga", "1a", 0, 0, 0], ["Sn", "1b", 0.5, 0.5, 0.5]]}}, "notes_on_the_results": {"notes": ["In its magnetic order, a distortion strains the crystal by up to 0.6% and shifts atoms by up to 0.05 Å, which is averaged out in the structure that is given."]}, "run_times": {"relaxation_and_ground_state": ["The learned potential PET-OMat, first guess at the structure, which DFT may not use (8 atoms): 12 s on 4 vCPUs (AMD EPYC).", "r²SCAN single point, 13 runs (8 atoms): from 6 s (5×5×5 k-mesh, spin-polarised) to 54 s (432 k-points, spin-polarised, light settings) on 4 vCPUs (AMD EPYC), summing to 4.5 min.", "r²SCAN single point, 9 runs (spin-polarised): from 7 s (16 atoms, 6×6×6 k-mesh, light settings) to 30 s (16 atoms, 350 k-points) on 16 vCPUs (AMD EPYC), summing to 2.4 min.", "r²SCAN relaxation, 4 runs (spin-polarised): from 11 s (8 atoms, 432 k-points, 5 steps) to 37 s (16 atoms, 160 k-points, 7 steps) on 16 vCPUs (AMD EPYC), summing to 96 s.", "r²SCAN single point (8 atoms, 432 k-points, spin-polarised, light settings): 5.0 min on 4 vCPUs (AMD EPYC).", "r²SCAN single point with band energies (8 atoms, 686 k-points, bands at 342 k-points, spin-polarised): 34 s on 16 vCPUs (AMD EPYC).", "r²SCAN single point with density of states (8 atoms, 175 k-points, 1,400-point k-mesh for the density of states, spin-polarised): 16 s on 16 vCPUs (AMD EPYC).", "r²SCAN+SOC single point with density of states (8 atoms, 175 k-points, 1,400-point k-mesh for the density of states): 2.9 min on 16 vCPUs (AMD EPYC).", "Together these used 2.7 vCPU-hours."]}}